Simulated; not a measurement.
{"formula": "Mg3CdBr8", "space_group": "R-3m", "property": "Bader charges", "method": {"name": "r²SCAN+rVV10, with Bader's analysis of the density", "program": "our DFT code", "known_error": "In our tests on over 100 crystals, our DFT code's and VASP's mean charges of an element differed by 0.01 e in the median, and by about 0.3 e at most, in perchlorates, where our DFT code's match a calculation with all the electrons."}, "notes": ["Sites are numbered by element in the order of the structure's list, and are given only where an element's atoms differ by 0.05 e or more.", "A Bader charge is not an oxidation state: in a salt it's usually smaller, and in an alloy it also counts how the atoms share the space.", "Our own script averages the atoms' charges, and gives any maximum of the density on a bond between two like atoms of a non-metal or metalloid to those atoms.", "The remaining notes are on the crystal's structure and ground state.", "The gap of a halide in r²SCAN+rVV10 is typically 25 to 35% too narrow, by our tests."], "structure": {"cell": {"a": 7.743, "c": 18.864}, "sites": [["Mg", "9d", 0.5, 0, 0.5], ["Cd", "3b", 0, 0, 0.5], ["Br", "6c", 0, 0, 0.246], ["Br", "18h", 0.1618, 0.8382, 0.0859]], "relaxed_in": "r²SCAN+rVV10", "starting_structure": "a calculated one from the Alexandria database"}, "values": {"mean_charges_e": {"Mg": 1.71, "Cd": 1.08, "Br": -0.78}, "charges_of_unlike_sites_e": {"Br1": -0.86, "Br2": -0.75}, "mean_basin_volumes_Å3": {"Mg": 5.9, "Cd": 16.5, "Br": 36.4}}, "ground_state": {"method": "r²SCAN+rVV10", "program": "our DFT code", "energy_above_hull_meV_per_atom": 5, "magnetic_order": "none"}, "notes_on_the_results": {"notes": ["The remaining notes are on the crystal's structure and ground state.", "The crystal's relaxation began in space group C2/m with 12 atoms in the primitive cell, and ended within 0.03 Å of the higher symmetry of space group R-3m."]}, "run_times": {"this_property": ["Our DFT code, r²SCAN+rVV10 single point with Bader charges (12 atoms, 5×5×5 k-mesh): 41 s on 4 vCPUs (Intel Xeon)."]}}